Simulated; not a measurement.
{"molecule": "WSCl3", "what": "The cross section and rate for the ionisation of trichlorosulfidotungsten by electrons, with its polarisability, in the gas", "formula": "Cl3SW", "about": "Each species is calculated as one molecule in vacuum, in its lowest form found. Molecules are chosen to fill series, and some have never been made.", "series": ["The ions of WSClₙ, in the gas"], "method": {"structure": "The lowest form found of the neutral, a doublet, from starts that the learned potential OrbMol-v2 proposed. It was relaxed in ωB97X-D3(BJ), in PySCF.", "cross_section": "The binary-encounter-Bethe (BEB) model of Kim and Rudd (Phys. Rev. A 50, 3954), a formula with no fitted constant, on the binding and kinetic energies of Hartree–Fock orbitals from PySCF 2.15.1. Those are in def2-TZVP. The level with the largest share (84%) of the orbital that ωB97X-D3(BJ)'s ion lacks is moved to ωB97M-V's vertical ionisation energy, as is any that lies above that, and the others keep Hartree–Fock's energies, which are often too deep. The rates depend strongly on those levels, so they're rougher than the peak. It's the total over all the ions that a collision gives, but leaves out excitation followed by autoionisation. Orbitals of like energies are listed together. Atoms beyond Ne have that basis uncontracted, and SBKJC core potentials, after Huo and Kim (Chem. Phys. Lett. 319, 576). Ionisation from those cores is left out.", "on_G₀W₀'s_levels": "The same sum, on ωB97X-D3(BJ)'s orbitals in that basis, with their binding energies from PySCF's G₀W₀ (density-fitted, by analytic continuation), and with no level moved. Each estimates a band of the photoelectron spectrum, without spin–orbit coupling, though beyond about 20 eV a real band often breaks up into satellites. Levels that DFT puts deeper than 40 eV only keep DFT's energies, and are marked so. A level's make-up is Löwdin's, in the free atoms' orbitals. Each spin has levels of its own, which only roughly stand for the ion's multiplets.", "dipole_and_polarisability": "ωB97M-V without its VV10 term, in PySCF, with all electrons in x2c-TZVPPall and diffuse functions. The polarisability is the electronic part alone, from the dipole in small static fields."}, "checks_against_measurements": ["On 1 measured peak cross section of a transition metal's compound, BEB on Hartree–Fock's levels is off by 0.30 Å² (2.0%), but that is too few to judge. BEB on G₀W₀'s levels is off by 9.7%.", "The rates, and the cross sections away from the peak, aren't checked.", "On 23 measured first photoelectron bands of transition metals' compounds (mostly closed shells), G₀W₀ is off by a mean of 0.25 eV (2.6%) and at most 0.7 eV, which passes the limit of 5% that was set beforehand. Their deeper levels aren't checked.", "On 16 measured polarisabilities (of hydrides, halides, three metallocenes and OsO4), ωB97M-V is off by a mean of 0.31 Å³ (3.6%), which passes the limit of 6% that was set beforehand, as do its trends. It had no case like this one, so this counts as unchecked."], "vertical_ionisation_energy_eV": {"ωB97M-V": 8.15, "PBE0-D3(BJ)": 8.0, "r²SCAN-D4": 7.81, "B2GP-PLYP-D3(BJ)": 7.69, "CCSD(T)": 7.89}, "Hartree–Fock_orbitals_[binding_eV,kinetic_eV,electrons]": [[9.9, 37.5, 1, "moved to the ionisation energy"], [11.0, 26.6, 1], [11.7, 21.3, 1], [11.8, 26.6, 1], [12.0, 22.3, 1], [12.6, 23.7, 1], [13.1, 25.1, 3], [13.7, 22.4, 4], [14.1, 22.6, 1], [14.6, 23.2, 3], [15.0, 24.9, 2], [15.1, 28.0, 2], [15.4, 26.8, 1], [15.8, 25.8, 2], [16.3, 30.0, 1], [25.1, 15.9, 1], [26.3, 15.3, 1], [29.8, 15.9, 4], [30.6, 15.4, 2], [55.9, 50.0, 3], [58.2, 49.5, 3], [97.4, 36.7, 2]], "BEB_cross_section_Å²": {"10 eV": 0.184, "12 eV": 0.459, "15 eV": 1.94, "20 eV": 6.05, "30 eV": 11.3, "50 eV": 15.5, "70 eV": 16.2, "100 eV": 15.6, "200 eV": 12.2, "500 eV": 7.03, "1000 eV": 4.23}, "its_peak": {"eV": 71, "Å²": 16.2}, "BEB_rate_coefficient_for_Maxwellian_electrons_m³_per_s": {"kT = 2 eV": {"value": 3.7e-16, "with_the_methods'_highest_and_lowest_ionisation_energies": [3.7e-16, 4.4e-16]}, "kT = 3 eV": {"value": 3.1e-15, "with_the_methods'_highest_and_lowest_ionisation_energies": [3.1e-15, 3.3e-15]}, "kT = 5 eV": {"value": 2.1e-14, "with_the_methods'_highest_and_lowest_ionisation_energies": [2.1e-14, 2.2e-14]}, "kT = 10 eV": {"value": 1.1e-13, "with_the_methods'_highest_and_lowest_ionisation_energies": [1.1e-13, 1.1e-13]}}, "on_G₀W₀'s_levels": {"G₀W₀_levels_[binding_eV,kinetic_eV,electrons,make-up]": [[8.0, 42.5, 1, "51% W 5d, 35% Cl 3p"], [10.8, 23.3, 4, "53% S 3p, 36% Cl 3p"], [11.7, 24.2, 1, "97% Cl 3p"], [12.1, 24.7, 1, "99% Cl 3p"], [12.1, 26.0, 2, "53% S 3p, 34% Cl 3p"], [12.6, 22.6, 4, "84% Cl 3p"], [13.1, 23.5, 1, "68% Cl 3p, 24% W 5d"], [13.4, 24.0, 4, "64% Cl 3p, 23% W 5d"], [13.8, 27.0, 3, "67% Cl 3p, 26% W 5d"], [14.0, 28.0, 2, "70% Cl 3p, 22% W 5d"], [14.6, 26.3, 2, "74% Cl 3p"], [21.4, 15.3, 2, "82% S 3s"], [25.1, 16.0, 4, "91% Cl 3s"], [25.6, 15.5, 2, "87% Cl 3s"], [51.1, 49.8, 4, "98% W 5p", "DFT's"], [51.7, 49.8, 2, "98% W 5p", "DFT's"], [87.1, 37.3, 2, "97% W 5s", "DFT's"]], "BEB_cross_section_Å²": {"8 eV": 0.00264, "10 eV": 0.194, "12 eV": 0.688, "15 eV": 3.19, "20 eV": 7.98, "30 eV": 14.0, "50 eV": 18.3, "70 eV": 18.9, "100 eV": 17.9, "200 eV": 13.8, "500 eV": 7.87, "1000 eV": 4.72}, "its_peak": {"eV": 67, "Å²": 18.9}, "BEB_rate_coefficient_for_Maxwellian_electrons_m³_per_s": {"kT = 2 eV": 5.4e-16, "kT = 3 eV": 4.3e-15, "kT = 5 eV": 2.8e-14, "kT = 10 eV": 1.4e-13}, "agreement": "Its first level, at 7.97 eV, is 1% below ωB97M-V's vertical ionisation energy without its spin–orbit shift. Its peak is 16% above that on Hartree–Fock's levels, and its rate at kT = 3 eV is 41% above theirs."}, "in_ωB97M-V": {"dipole_moment_D": 0.98, "mean_polarisability_Å³": 15.9}, "atoms_in_ωB97X-D3(BJ)_Å": "W 0.000 0.000 0.000; S -0.302 1.676 -1.204; Cl -1.324 0.193 1.809; Cl 2.118 -0.443 0.571; Cl -0.974 -1.769 -0.993", "run_times": ["ωB97X-D3(BJ) relaxations of a neutral species, with its vibrations, and its single points in four functionals and with spin–orbit coupling, and its ions at that structure, its Hartree–Fock orbitals and its dipole in small fields, in PySCF (5 atoms): 1,110 s on 8 vCPUs (AMD EPYC).", "ωB97X-D3(BJ) single points of a neutral and its cation, with the neutral's Hartree–Fock orbitals and G0W0 levels, in PySCF (5 atoms): 122 s on 4 vCPUs (Intel Xeon)."]}